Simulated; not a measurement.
{"step": "CH3CH2OH* → CH3CH2O* + H*", "face": "Ru(0001)", "about": "Part of a network of reactions for the thermal atomic layer deposition of Ru on itself. The slab was cut from the crystal at rev-vdW-DF2's lattice (a = 2.711, c = 4.276 Å), and is 6.4 Å thick, with its lowest 50% of atoms held. In rev-vdW-DF2's tests of this slab with Cl, CO and an adatom, a finer k-mesh than the energies' moved an energy of adsorption by up to 0.01 eV (0.5%), a wider cell (where the site was the same) by 0.01 eV (0.6%), and more held layers by 0.07 eV (3.3%), where the percentages are of those energies' mean size.", "method": "Plane-wave PAW DFT in our DFT code. rev-vdW-DF2 made the structures and vibrations, from starts that learned potentials proposed, and r²SCAN+rVV10, optB88-vdW and RPBE are single points on those structures. optB88-vdW is close kin to rev-vdW-DF2, so their agreement shows little, and RPBE has no dispersion, so it binds large fragments too weakly. A star marks what is adsorbed. Each fragment is alone in its cell on a clean face, where a film that grows is crowded and rough. Energies are electronic, with no zero-point energy unless they say so. The slab is Ru64, with its lowest 32 atoms held, in a cell of 1.02 nm² by 25 Å, with a dipole correction. Its k-mesh is 2×2 shifted for structures and 3×3 shifted for energies, which are extrapolated from a Gaussian smearing of 0.2 eV. Each energy had a search for lower electronic states. rev-vdW-DF2's also tested for a magnet, and the other methods have spin only where it found one. Wavenumbers are with the slab held still, so by the reduced mass the stretch of a bond to one of its atoms is too low, by up to about half where that atom is much the lighter. Reactants and products are each at their lowest found, and apart, from runs that aren't among those timed here. Free molecules and solids were relaxed in rev-vdW-DF2 too, in cells and meshes of their own, and each method has one cutoff for them and the slab. Atoms count as bonded within 1.22 times the sum of their covalent radii plus 0.1 Å, and hollows of different stacking aren't told apart.", "search": "The learned potential PET-MAD began 18 scans and 40 guesses with the bonds half made, and refined the lowest, which it also tried at 24 other places. Another learned potential climbed from 32 copies of the lowest tops. DFT tried 4 of the lowest paths, and a lower one may exist. Moves between sites and conformers are taken to be faster than the step. One calculator jumped between all these structures, which is the likely cause of any warning on its trajectory's energy.", "known_errors": ["Against 15 barriers of small molecules on Ru, Rh, Ir and NiAl, derived from measurements (three are those of functionals that match molecular beams, one of them RPBE), the mean absolute error was 0.41 eV (46% of the mean size) in rev-vdW-DF2, 0.50 (55%) in r²SCAN+rVV10, 0.35 (39%) in optB88-vdW and 0.16 (18%) in RPBE. On average rev-vdW-DF2 put the 7 from the gas 0.56 eV (77%) too low, the 5 splittings on the surface 0.29 eV (31%) too low and the 3 recombinations 0.28 eV (22%) too high. In rev-vdW-DF2, 29 differences between them of over 0.2 eV (0.87 on average) were 58% off, and 86% had the right sign. So rev-vdW-DF2 missed our pass mark (0.2 eV and 25%, with differences under 50% off and 85% right in sign). RPBE met it. Trends between faces are barely tested. No measured case had a halogen, a precursor or a large ligand, or was on Mo or a silicide.", "A random 162 steps were searched again on PET-MAD alone, about three times as hard and from another seed. In rev-vdW-DF2 its top was over 0.1 eV lower (about 14% of a typical barrier) in 24, and that much higher in 11. Only 10 of the lower ones were converged saddles that lead to the products, and those were at most 0.5 eV lower.", "As a test of the program alone, VASP made r²SCAN+rVV10 single points on the same structures for 1099 steps of smaller fragments without spin. Its barriers differed from our DFT code's by a mean 0.004 eV (0.6% of their mean size), and by at most 0.03."], "outcome": "The top is a saddle that was converged on DFT's forces, with a negative curvature along its mode. DFT relaxations from its two sides gave the structures before and after it. Those could stop at 0.05 eV/Å, so either may be a shelf and no true minimum.", "top_above_the_reactants_eV": {"rev-vdW-DF2": 0.72, "r²SCAN+rVV10": 0.77, "optB88-vdW": 0.77, "RPBE": 0.85, "range": "0.13 eV, 17% of their mean size (0.05 eV without RPBE)"}, "top_above_the_free_molecule_eV": {"rev-vdW-DF2": -0.12, "r²SCAN+rVV10": -0.25, "optB88-vdW": -0.11, "RPBE": 0.83, "range": "1.08 eV, 330% of their mean size (0.14 eV without RPBE)", "signs": "differ, but only by RPBE's"}, "reaction_energy_eV": {"rev-vdW-DF2": -0.75, "r²SCAN+rVV10": -0.83, "optB88-vdW": -0.7, "RPBE": -0.54, "range": "0.29 eV, 41% of their mean size (0.13 eV without RPBE)", "signs": "agree"}, "rates": {"about": "By transition-state theory, at kT/h over the highest in free energy of the top and the two sides, with no tunnelling, diffusion or count of equivalent paths. Where two fragments meet, a constant is per site, and is to be multiplied by both coverages. The adsorbate's atoms vibrate harmonically on a rigid slab, with imaginary modes and those under 50 cm⁻¹ raised to that, which understates the entropy of what is loosely bound.", "°C": [200, 300, 400], "forward": {"rev-vdW-DF2_zero_point_change_to_the_top_eV": -0.24, "rev-vdW-DF2_prefactor_over_the_top_at_300_°C_per_s": "3.2e+12", "log10_rate_constant_per_s": {"rev-vdW-DF2": [7.4, 8.4, 9.0], "r²SCAN+rVV10": [6.9, 7.9, 8.6], "optB88-vdW": [6.9, 7.9, 8.6], "RPBE": [6.0, 7.2, 8.0], "range": [1.4, 1.2, 1.0], "range_without_RPBE": [0.5, 0.5, 0.4]}}, "backward": {"rev-vdW-DF2_zero_point_change_to_the_top_eV": -0.13, "rev-vdW-DF2_prefactor_over_the_top_at_300_°C_per_s": "1.6e+13", "log10_rate_constant_per_s": {"rev-vdW-DF2": [-1.1, 1.5, 3.3], "r²SCAN+rVV10": [-2.6, 0.3, 2.2], "optB88-vdW": [-1.2, 1.4, 3.2], "RPBE": [-0.3, 2.1, 3.8], "range": [2.3, 1.8, 1.6], "range_without_RPBE": [1.5, 1.2, 1.1]}}, "from_the_gas": {"about": "Of an ideal gas that is trapped at every collision, and then either leaves or takes this step, on 15 sites a nm².", "collisions_per_site_and_s_at_10_Pa": [12000.0, 11000.0, 10000.0], "log10_chance_per_collision": {"rev-vdW-DF2": [-0.6, -1.0, -1.3], "r²SCAN+rVV10": [-0.1, -0.2, -0.5], "optB88-vdW": [-0.7, -1.1, -1.4], "RPBE": [-10.6, -9.3, -8.3], "range": [10.5, 9.1, 7.8], "range_without_RPBE": [0.6, 0.9, 0.9]}}}, "in_rev-vdW-DF2": {"apart": {"CH3CH2OH*": "O to 1 Ru", "CH3CH2O*": "O to 3 Ru", "H*": "H to 3 Ru"}, "along_the_path": {"before": {"eV_against_the_top_on_the_structures_mesh": -0.72, "parting_O8–H9_Å": 0.98, "bonded": "O to 1 Ru"}, "top": {"eV_against_the_top_on_the_structures_mesh": 0.0, "parting_O8–H9_Å": 1.43, "bonded": "O to 1 Ru; H to 1 Ru"}, "after": {"eV_against_the_top_on_the_structures_mesh": -1.43, "parting_O8–H9_Å": 4.72, "bonded": "O to 3 Ru; H to 3 Ru"}}, "at_the_top": {"bonds_to_the_slab_Å": {"O8–Ru(s)": [2.1], "H9–Ru(s)": [1.94]}, "own_bonds_Å": {"C1–H2": 1.1, "C1–H3": 1.11, "C1–H4": 1.1, "C1–C5": 1.51, "C5–H6": 1.13, "C5–H7": 1.11, "C5–O8": 1.42}, "bader_charge_e": -0.34, "bader_charges_e": {"C1": 0.03, "H2": 0.01, "H3": -0.02, "H4": 0.02, "C5": 0.49, "H6": -0.04, "H7": 0.02, "O8": -0.96, "H9": 0.1}, "work_function_eV": {"clean": 5.3, "with_it": 4.85}, "d_band_centre_of_the_bonded_atoms_when_clean_eV": -1.46, "largest_move_of_a_slab_atom_Å": 0.05, "wavenumbers_cm-1": "1175i 54 56 117 137 196 265 369 423 605 754 816 863 1008 1060 1095 1214 1307 1343 1385 1405 1421 2562 2823 2914 2972 3023", "structure_Å": "C1 0.00 0.00 3.32; H2 -0.22 -0.89 3.93; H3 0.62 -0.33 2.45; H4 0.60 0.71 3.90; C5 -1.28 0.65 2.84; H6 -1.88 -0.09 2.23; H7 -1.93 0.93 3.69; O8 -1.01 1.82 2.08; H9 -2.12 2.31 1.33; Ru(s) -0.62 1.63 0.02; Ru(s) -3.39 1.65 0.01"}}, "notes": ["No barrier was sought between the gas and its adsorbed state."], "run_times": ["a search for a fragment's poses with the learned potential PET-MAD (73 atoms): 153 s on 16 vCPUs (AMD EPYC).", "a search for a step's saddles with the learned potential PET-MAD (73 atoms): 774 s on 16 vCPUs (AMD EPYC).", "rev-vdW-DF2 search for a saddle and its ends in our DFT code, with the learned potential PET-MAD choosing the steps, 2 runs (73 atoms): 745 to 1,151 s each on 16 vCPUs (AMD EPYC).", "rev-vdW-DF2 relaxation of a slab in our DFT code (64 atoms): 29 s on 16 vCPUs (AMD EPYC).", "rev-vdW-DF2 single point on a slab in our DFT code, with a search for lower electronic states, 3 runs (64 to 73 atoms): 18 to 336 s each on 16 vCPUs (AMD EPYC).", "r²SCAN+rVV10 single point on a slab in our DFT code, with a search for lower electronic states, 2 runs (64 to 73 atoms): 115 to 169 s each on 16 vCPUs (AMD EPYC).", "optB88-vdW single point on a slab in our DFT code, with a search for lower electronic states, 2 runs (64 to 73 atoms): 35 to 85 s each on 16 vCPUs (AMD EPYC).", "RPBE single point on a slab in our DFT code, with a search for lower electronic states, 2 runs (64 to 73 atoms): 31 to 45 s each on 16 vCPUs (AMD EPYC).", "searches for saddles and their ends with a learned potential, and not DFT (73 atoms): 25 s on one shared H100.", "rev-vdW-DF2 force constants of an adsorbate by finite differences in our DFT code, 2 runs (73 atoms): 421 to 576 s each on 16 vCPUs (AMD EPYC)."]}